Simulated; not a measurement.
{"formula": "CaY5Mg4", "space_group": "P4/mmm", "property": "electric field gradients and quadrupole couplings", "method": {"name": "r²SCAN", "program": "dft", "known_error": "These runs use the DFT code's usual PAW data, as the ground state did."}, "notes": ["The gradients are for atoms at rest. Vzz is the tensor's principal value of largest size. A coupling is the size of eQVzz/h, for the isotope's tabulated quadrupole moment Q (Stone, IAEA, INDC(NDS)-0833, 2021). A site's number counts its element's sites in the structure's order."], "caution": "Some of these results are doubtful; see the notes after them.", "structure": {"cell": {"a": 3.802, "c": 20.564}, "sites": [["Ca", "1a", 0, 0, 0], ["Y", "1d", 0.5, 0.5, 0.5], ["Y", "2h", 0.5, 0.5, 0.1311], ["Y", "2h", 0.5, 0.5, 0.3135], ["Mg", "2g", 0, 0, 0.2218], ["Mg", "2g", 0, 0, 0.4064]], "relaxed_in": "r²SCAN", "starting_structure": "a calculated one from the Alexandria database"}, "values": {"sites": {"Ca": {"Vzz_1e21_V_per_m2": -0.83, "asymmetry": 0.32, "isotope": "43Ca", "quadrupole_coupling_size_MHz": 0.816, "highest_NQR_line_MHz": 0.173}, "Y1": {"Vzz_1e21_V_per_m2": null}, "Y2": {"Vzz_1e21_V_per_m2": -0.97, "asymmetry": 0.38}, "Y3": {"Vzz_1e21_V_per_m2": -0.47, "asymmetry": 0.34}, "Mg1": {"Vzz_1e21_V_per_m2": 0.36, "asymmetry": 0.2, "Vzz_axis": "at 51° to its shortest bond (to Y)", "isotope": "25Mg", "quadrupole_coupling_size_MHz": 1.71, "highest_NQR_line_MHz": 0.51}, "Mg2": {"Vzz_1e21_V_per_m2": -0.09, "asymmetry": 0.15, "Vzz_axis": "at 45° to its shortest bond (to Y)", "isotope": "25Mg", "quadrupole_coupling_size_MHz": 0.438, "highest_NQR_line_MHz": 0.131}}}, "ground_state": {"method": "r²SCAN", "program": "dft", "energy_above_hull_meV_per_atom": 30, "magnetic_order": "ferrimagnetic", "kind_of_order_is_decided_in_this_method": false}, "notes_on_the_results": {"notes": ["In 10²¹ V/m², Vzz comes out as −0.08 (asymmetry 0.03) at Y1. That isn't given as a value, since it changes much with the k-points.", "At Mg2, a coarser mesh of k-points changes the gradient by 11%.", "At Ca, Y2 and Y3, a coarser mesh of k-points may change the gradient by up to a quarter, or by 0.04 × 10²¹ V/m² where it is small.", "The gradients are those of the magnetic state, whose order, uneven filling of the orbitals or slight distortion can give a site a gradient or an asymmetry that the structure's symmetry forbids. Where it makes a site's atoms differ, the largest is given. Vzz runs from −0.97 to +0.48 at Y2 and from −0.47 to −0.21 at Y3. An NQR line leaves out the hyperfine field of that order, which would split it.", "The remaining notes are on the crystal's structure and ground state.", "DFT often gives a metal weak moments that the real one lacks, so this one's may not be real."]}, "run_times": {"this_property": ["r²SCAN single point with electric field gradients (20 atoms, 378 k-points, spin-polarised): 4.9 min on 16 vCPUs (Intel Xeon).", "r²SCAN single point with electric field gradients on a coarser k-mesh as a check (20 atoms, 160 k-points, spin-polarised): 1.9 min on 16 vCPUs (Intel Xeon).", "Together these used 1.8 vCPU-hours."]}}